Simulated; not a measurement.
{"material": "amorphous Ca₀.₇Si₀.₃O₁.₃ on GaN", "family": "amorphous insulators on GaN and silicon carbide", "design": {"channel": "GaN", "host": "Ca", "guest": "Si", "share": 0.3, "nitrogen": 0}, "what": "one cell of amorphous Ca₀.₇Si₀.₃O₁.₃", "formula": "Ca35O65Si15", "method": "Quenched from the melt with the learned potential PET-MAD, which also gave the vibrations, and relaxed with its cell in r²SCAN (our DFT code). The gap with vibrations is from one snapshot, so its difference from the gap at rest is noisy. A gap is at Γ. It passes over one filled level for every 20 anions, and up to as many empty ones that are spread over fewer than ten atoms. Our DFT code is version 0.2.0, and VASP is version 6.6.1, in our patched build r10. PET-MAD gives forces in two ways, as the gradient of its energy and by a quicker direct prediction, which needn't agree with it. This cell was quenched with the gradient, and the glasses in the method's own check against measurements with the direct forces. The optical permittivity is from r²SCAN in VASP.", "check_against_measurements": {"summary": "Barriers for holes were compared with 18 photoemission values from three groups, mostly of simple oxides on GaN. A change of insulator within one group's values was 0.63 eV off, against 1.03 eV for predicting no change, but among the metal oxides alone it was hardly better than predicting no change. Barriers for electrons failed the same check (1.6 eV off, no better than no change), and oxynitrides, the interface's own dipole and the other properties are unchecked.", "properties": {"barrier for holes": {"bar": "missed, with an error in a change of 0.63 eV, where 0.5 was allowed and predicting no change gives 1.03", "least_change_taken_as_resolved": "0.65 eV"}}, "failed": {"barrier for electrons": "an error in a change of 1.63 eV, against a bar of 0.50 and 1.60 for predicting no change"}}, "known_limit": "Against 12 measured cases on GaN and SiC, ten of this method's conduction edges were within about 0.8 eV, as often high as low. MgO's was about 3 eV too low, and that of an oxide of Al and Ti 1.5 eV too high. So a change in the barrier for electrons between insulators was no better than predicting none.", "caveats": ["By our own rule, a cell is partly crystallised if its cations' strongest Bragg peak is over half a perfect crystal's. Glassy ones have 0.15 to 0.4 of it, and some lie between.", "The hybrid's gaps of these glasses can miss those of real films by about 2 eV either way. Silica's is 9.9 eV against a measured 8.9 (Afanas'ev and Stesmans, 2000), and MgO's barriers on GaN are 2.3 eV for holes and 0.1 for electrons, against a measured 1.2 and 2.8 (Supardan and colleagues, 2019)."], "quench_ps": 14.1, "partly_crystallised": false, "density_g_cm3": 2.783, "optical_permittivity_zz": 2.794, "gap_ev": {"r2scan": 3.785, "hse06": 4.754, "dielectric_dependent_pbe0": 6.433, "dielectric_dependent_pbe0_with_vibrations": 6.422}, "cations": {"Ca": {"anions_around": 5.686, "median_bond_angstrom": 2.373}, "Si": {"anions_around": 4.0, "median_bond_angstrom": 1.635}}, "largest_force_left_ev_angstrom": 0.024, "structure_from_learned_potential": {"lattice_angstrom": [[11.968, 0.0, 0.0], [0.0, 11.968, 0.0], [0.0, 0.0, 11.968]], "sites_fractional": [["O", 0.8819, 0.8444, 0.3789], ["O", 0.0982, 0.1196, 0.6831], ["Si", 0.7648, 0.6098, 0.4006], ["O", 0.751, 0.2844, 0.7068], ["Ca", 0.5019, 0.2773, 0.9239], ["Ca", 0.288, 0.1637, 0.7417], ["Ca", 0.8221, 0.4845, 0.1897], ["Ca", 0.4541, 0.1492, 0.2184], ["O", 0.1543, 0.4078, 0.3854], ["Si", 0.035, 0.1007, 0.803], ["O", 0.1033, 0.6727, 0.2275], ["Ca", 0.331, 0.7758, 0.7978], ["Si", 0.3445, 0.0588, 0.4651], ["O", 0.028, 0.145, 0.1652], ["Ca", 0.8828, 0.2236, 0.2633], ["Ca", 0.7084, 0.0398, 0.1136], ["Ca", 0.5597, 0.6411, 0.2181], ["O", 0.2333, 0.3193, 0.6557], ["O", 0.6256, 0.512, 0.6428], ["Ca", 0.8031, 0.8909, 0.8548], ["O", 0.7138, 0.1808, 0.5083], ["Ca", 0.4997, 0.6598, 0.5164], ["O", 0.9561, 0.2109, 0.819], ["Ca", 0.0699, 0.7638, 0.0611], ["O", 0.6564, 0.0218, 0.7265], ["O", 0.8063, 0.2139, 0.0357], ["Ca", 0.2313, 0.9891, 0.0121], ["Si", 0.5148, 0.4353, 0.632], ["O", 0.4029, 0.5051, 0.597], ["O", 0.5877, 0.195, 0.0823], ["O", 0.4094, 0.0175, 0.3546], ["O", 0.4922, 0.124, 0.8248], ["O", 0.9328, 0.9955, 0.5309], ["Ca", 0.5196, 0.9159, 0.6226], ["O", 0.8698, 0.7768, 0.0075], ["O", 0.7342, 0.6271, 0.0964], ["O", 0.3737, 0.597, 0.8555], ["O", 0.8465, 0.8028, 0.7008], ["O", 0.8661, 0.575, 0.914], ["Ca", 0.5994, 0.3427, 0.3476], ["Ca", 0.0154, 0.2444, 0.0059], ["Ca", 0.8169, 0.3381, 0.8666], ["Si", 0.6939, 0.2816, 0.0768], ["Si", 0.2854, 0.278, 0.0333], ["O", 0.1038, 0.9373, 0.1303], ["O", 0.2642, 0.1642, 0.4324], ["O", 0.7267, 0.3251, 0.2014], ["O", 0.6116, 0.7615, 0.6179], ["Ca", 0.5753, 0.2003, 0.6518], ["O", 0.5164, 0.4622, 0.2286], ["Ca", 0.0084, 0.6963, 0.3872], ["Ca", 0.0066, 0.8734, 0.6677], ["Si", 0.0264, 0.3656, 0.4088], ["O", 0.4164, 0.0873, 0.5779], ["O", 0.4843, 0.904, 0.823], ["O", 0.6179, 0.1368, 0.3114], ["O", 0.2447, 0.8074, 0.9697], ["O", 0.4805, 0.666, 0.0541], ["Ca", 0.7581, 0.8217, 0.53], ["Ca", 0.7335, 0.6562, 0.7055], ["O", 0.4393, 0.7183, 0.3414], ["Si", 0.9876, 0.5087, 0.945], ["O", 0.4913, 0.3682, 0.7507], ["Ca", 0.5575, 0.8218, 0.001], ["O", 0.3098, 0.1549, 0.0898], ["O", 0.1731, 0.7551, 0.474], ["O", 0.0268, 0.2285, 0.3975], ["O", 0.7171, 0.4826, 0.3878], ["Ca", 0.7988, 0.7935, 0.2063], ["O", 0.9479, 0.997, 0.7952], ["O", 0.0234, 0.0037, 0.3276], ["O", 0.3909, 0.3634, 0.0722], ["Ca", 0.0524, 0.3303, 0.6865], ["Ca", 0.2673, 0.6713, 0.3227], ["O", 0.9587, 0.4006, 0.294], ["O", 0.3749, 0.7942, 0.5839], ["Ca", 0.82, 0.1162, 0.6659], ["O", 0.6436, 0.9695, 0.4671], ["O", 0.949, 0.4261, 0.0482], ["O", 0.2991, 0.5193, 0.199], ["Si", 0.2473, 0.8314, 0.5588], ["Ca", 0.3118, 0.4466, 0.7687], ["Ca", 0.1035, 0.4888, 0.179], ["Si", 0.6875, 0.0868, 0.4153], ["Ca", 0.3129, 0.3504, 0.4886], ["Ca", 0.7727, 0.4046, 0.5602], ["Ca", 0.183, 0.2291, 0.2673], ["O", 0.813, 0.0599, 0.356], ["O", 0.8833, 0.9722, 0.157], ["O", 0.6696, 0.7058, 0.3771], ["Si", 0.7904, 0.6699, 0.9811], ["Ca", 0.5354, 0.8758, 0.3324], ["O", 0.1885, 0.8407, 0.6811], ["O", 0.8225, 0.6275, 0.5222], ["Ca", 0.3004, 0.6334, 0.0224], ["O", 0.3699, 0.315, 0.2858], ["O", 0.5292, 0.3429, 0.531], ["O", 0.8575, 0.6293, 0.3014], ["O", 0.2499, 0.9614, 0.5036], ["O", 0.1289, 0.0974, 0.8997], ["Ca", 0.5464, 0.558, 0.9263], ["Si", 0.9107, 0.9729, 0.3988], ["O", 0.6486, 0.986, 0.9415], ["O", 0.9677, 0.3963, 0.5272], ["O", 0.3013, 0.2827, 0.8991], ["Si", 0.0086, 0.0114, 0.1859], ["O", 0.0891, 0.5848, 0.9907], ["O", 0.6613, 0.3772, 0.9826], ["Ca", 0.1016, 0.0921, 0.4986], ["Si", 0.5691, 0.0122, 0.8339], ["Si", 0.3924, 0.421, 0.2011], ["O", 0.6287, 0.8744, 0.1696], ["O", 0.0086, 0.435, 0.8347], ["O", 0.6887, 0.7038, 0.8947], ["O", 0.1717, 0.3248, 0.0885]]}, "structure_after_r2scan": {"lattice_angstrom": [[11.92, 0.022, -0.067], [0.022, 12.171, 0.26], [-0.067, 0.26, 11.787]], "sites_fractional": [["O", 0.8882, 0.8455, 0.3813], ["O", 0.1036, 0.115, 0.6893], ["Si", 0.7692, 0.6147, 0.3991], ["O", 0.7456, 0.2865, 0.7015], ["Ca", 0.5009, 0.2783, 0.9198], ["Ca", 0.2924, 0.1686, 0.7401], ["Ca", 0.8198, 0.4872, 0.1949], ["Ca", 0.4541, 0.1463, 0.2214], ["O", 0.1543, 0.4036, 0.3811], ["Si", 0.0332, 0.1009, 0.8075], ["O", 0.1139, 0.6696, 0.2209], ["Ca", 0.3327, 0.7757, 0.799], ["Si", 0.3449, 0.054, 0.4663], ["O", 0.0289, 0.1432, 0.1617], ["Ca", 0.8848, 0.223, 0.2598], ["Ca", 0.7086, 0.0439, 0.1145], ["Ca", 0.5624, 0.6357, 0.2294], ["O", 0.2326, 0.3228, 0.6527], ["O", 0.6205, 0.5134, 0.6402], ["Ca", 0.7948, 0.8912, 0.8525], ["O", 0.7146, 0.1732, 0.5082], ["Ca", 0.4989, 0.6602, 0.5319], ["O", 0.9544, 0.2115, 0.8121], ["Ca", 0.0683, 0.7665, 0.0559], ["O", 0.6556, 0.0245, 0.7277], ["O", 0.8061, 0.2193, 0.0348], ["Ca", 0.2329, 0.988, 0.0157], ["Si", 0.5144, 0.4326, 0.6254], ["O", 0.4003, 0.5011, 0.5876], ["O", 0.5881, 0.1993, 0.0821], ["O", 0.4127, 0.0115, 0.3591], ["O", 0.4905, 0.1265, 0.825], ["O", 0.9352, 0.9922, 0.534], ["Ca", 0.5257, 0.9161, 0.6241], ["O", 0.8659, 0.7757, 0.0118], ["O", 0.7257, 0.6265, 0.0989], ["O", 0.3764, 0.5932, 0.8617], ["O", 0.8485, 0.7985, 0.7066], ["O", 0.8569, 0.5814, 0.9134], ["Ca", 0.5991, 0.342, 0.3404], ["Ca", 0.0126, 0.25, 0.0022], ["Ca", 0.8115, 0.3382, 0.8604], ["Si", 0.6936, 0.2853, 0.0759], ["Si", 0.2822, 0.2778, 0.0302], ["O", 0.103, 0.9345, 0.1326], ["O", 0.2657, 0.1594, 0.4287], ["O", 0.729, 0.3264, 0.2006], ["O", 0.6162, 0.7623, 0.6223], ["Ca", 0.5749, 0.1997, 0.6468], ["O", 0.522, 0.4605, 0.2057], ["Ca", 0.0216, 0.7067, 0.3777], ["Ca", 0.0077, 0.8747, 0.6814], ["Si", 0.0264, 0.3609, 0.4071], ["O", 0.4173, 0.0843, 0.5793], ["O", 0.4824, 0.9091, 0.8248], ["O", 0.6192, 0.1386, 0.3103], ["O", 0.2414, 0.8107, 0.9662], ["O", 0.4722, 0.6764, 0.0673], ["Ca", 0.764, 0.8178, 0.532], ["Ca", 0.7344, 0.6517, 0.7147], ["O", 0.445, 0.7086, 0.3509], ["Si", 0.9786, 0.5124, 0.9439], ["O", 0.4863, 0.3591, 0.7414], ["Ca", 0.5536, 0.826, 0.0061], ["O", 0.3069, 0.1567, 0.0926], ["O", 0.1883, 0.7506, 0.4648], ["O", 0.0283, 0.2263, 0.3982], ["O", 0.7106, 0.4951, 0.3764], ["Ca", 0.7967, 0.798, 0.2095], ["O", 0.9446, 0.9997, 0.8009], ["O", 0.0271, 0.0044, 0.3289], ["O", 0.3881, 0.3622, 0.0646], ["Ca", 0.0528, 0.3351, 0.6888], ["Ca", 0.2761, 0.656, 0.3242], ["O", 0.9568, 0.3967, 0.2909], ["O", 0.3795, 0.7965, 0.5902], ["Ca", 0.8215, 0.1226, 0.667], ["O", 0.6476, 0.9654, 0.4665], ["O", 0.9455, 0.4306, 0.0522], ["O", 0.301, 0.5125, 0.1953], ["Si", 0.2502, 0.8263, 0.5563], ["Ca", 0.3148, 0.4499, 0.7642], ["Ca", 0.1023, 0.4879, 0.1773], ["Si", 0.6899, 0.0836, 0.4148], ["Ca", 0.3135, 0.3472, 0.483], ["Ca", 0.7704, 0.4143, 0.557], ["Ca", 0.1806, 0.2256, 0.2641], ["O", 0.8151, 0.0589, 0.3544], ["O", 0.8838, 0.9724, 0.1563], ["O", 0.6817, 0.7167, 0.3703], ["Si", 0.7848, 0.6734, 0.9837], ["Ca", 0.5375, 0.8686, 0.3368], ["O", 0.1849, 0.8233, 0.6765], ["O", 0.8165, 0.6185, 0.5283], ["Ca", 0.295, 0.6363, 0.0251], ["O", 0.3815, 0.314, 0.2853], ["O", 0.5348, 0.3468, 0.5237], ["O", 0.8679, 0.6313, 0.3041], ["O", 0.2491, 0.9585, 0.5062], ["O", 0.1212, 0.0997, 0.9119], ["Ca", 0.5459, 0.5587, 0.9578], ["Si", 0.9141, 0.9722, 0.4002], ["O", 0.6465, 0.9883, 0.9453], ["O", 0.9662, 0.3906, 0.5247], ["O", 0.2967, 0.2824, 0.8942], ["Si", 0.0097, 0.0111, 0.1845], ["O", 0.0812, 0.5888, 0.9837], ["O", 0.6588, 0.3807, 0.978], ["Ca", 0.1028, 0.0894, 0.5029], ["Si", 0.5665, 0.0156, 0.8351], ["Si", 0.3959, 0.4174, 0.1925], ["O", 0.627, 0.8811, 0.1721], ["O", 0.9942, 0.4365, 0.8355], ["O", 0.6816, 0.712, 0.8978], ["O", 0.1698, 0.326, 0.0855]]}, "run_times": ["r²SCAN and HSE06 on the channel's crystal in our DFT code (4 atoms): 11 s on 16 vCPUs (Intel Xeon).", "melt and quench of the insulator on the channel with PET-MAD, 10 runs (292 atoms): 948 to 1,615 s each on 16 vCPUs (AMD EPYC, Intel Xeon).", "r²SCAN relaxation of the stack in our DFT code, 10 runs (382 atoms): 313 to 1,161 s each on 16 vCPUs (Intel Xeon).", "melt, quench and vibrations of the glass with PET-MAD, on its energy's gradient, 6 runs (115 atoms): 4,352 to 6,070 s each on 4 vCPUs (AMD EPYC).", "r²SCAN relaxation of the glass in our DFT code, 6 runs (115 atoms): 104 to 885 s each on 16 vCPUs (AMD EPYC, Intel Xeon).", "levels of the glass in our DFT code, once with HSE06 and twice with dielectric-dependent PBE0, 6 runs (115 atoms): 193 to 770 s each on 16 vCPUs (AMD EPYC, Intel Xeon)."]}